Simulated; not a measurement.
{"material": "amorphous Mg₀.₉Al₀.₁O₁.₀₅ on GaN", "family": "amorphous insulators on GaN and silicon carbide", "design": {"channel": "GaN", "host": "Mg", "guest": "Al", "share": 0.1, "nitrogen": 0}, "what": "one cell of amorphous Mg₀.₉Al₀.₁O₁.₀₅", "formula": "Al6Mg58O67", "method": "Quenched from the melt with the learned potential PET-MAD, which also gave the vibrations, and relaxed with its cell in r²SCAN (our DFT code). The gap with vibrations is from one snapshot, so its difference from the gap at rest is noisy. A gap is at Γ. It passes over one filled level for every 20 anions, and up to as many empty ones that are spread over fewer than ten atoms. The optical permittivity is from r²SCAN in VASP.", "check_against_measurements": {"summary": "Barriers for holes were compared with 18 photoemission values from three groups, mostly of simple oxides on GaN. A change of insulator within one group's values was 0.63 eV off, against 1.03 eV for predicting no change, but among the metal oxides alone it was hardly better than predicting no change. Barriers for electrons failed the same check (1.6 eV off, no better than no change), and oxynitrides, the interface's own dipole and the other properties are unchecked.", "properties": {"barrier for holes": {"bar": "missed, with an error in a change of 0.63 eV, where 0.5 was allowed and predicting no change gives 1.03", "least_change_taken_as_resolved": "0.65 eV"}}, "failed": {"barrier for electrons": "an error in a change of 1.63 eV, against a bar of 0.50 and 1.60 for predicting no change"}}, "known_limit": "Against 12 measured cases on GaN and SiC, ten of this method's conduction edges were within about 0.8 eV, as often high as low. MgO's was about 3 eV too low, and that of an oxide of Al and Ti 1.5 eV too high. So a change in the barrier for electrons between insulators was no better than predicting none.", "caveats": ["By our own rule, a cell is partly crystallised if its cations' strongest Bragg peak is over half a perfect crystal's. Glassy ones have 0.15 to 0.4 of it, and some lie between.", "The hybrid's gaps of these glasses can miss those of real films by about 2 eV either way. Silica's is 9.9 eV against a measured 8.9 (Afanas'ev and Stesmans, 2000), and MgO's barriers on GaN are 2.3 eV for holes and 0.1 for electrons, against a measured 1.2 and 2.8 (Supardan and colleagues, 2019)."], "quench_ps": 14.7, "partly_crystallised": false, "density_g_cm3": 2.876, "optical_permittivity_zz": 2.838, "gap_ev": {"r2scan": 3.481, "hse06": 4.456, "dielectric_dependent_pbe0": 6.162, "dielectric_dependent_pbe0_with_vibrations": 6.113}, "cations": {"Al": {"anions_around": 4.333, "median_bond_angstrom": 1.8}, "Mg": {"anions_around": 4.483, "median_bond_angstrom": 2.018}}, "largest_force_left_ev_angstrom": 0.029, "structure_from_learned_potential": {"lattice_angstrom": [[11.509, 0.0, 0.0], [0.0, 11.509, 0.0], [0.0, 0.0, 11.509]], "sites_fractional": [["Mg", 0.5063, 0.6932, 0.3862], ["Mg", 0.5316, 0.4305, 0.0748], ["Mg", 0.9575, 0.2089, 0.8022], ["O", 0.4776, 0.5252, 0.3501], ["O", 0.6195, 0.7152, 0.517], ["Al", 0.7465, 0.0472, 0.9843], ["Mg", 0.0695, 0.4789, 0.4036], ["Al", 0.588, 0.0405, 0.4824], ["Mg", 0.8157, 0.395, 0.3817], ["O", 0.3618, 0.1239, 0.7553], ["O", 0.715, 0.1979, 0.0251], ["Mg", 0.9765, 0.2311, 0.2663], ["O", 0.67, 0.4771, 0.1626], ["O", 0.0695, 0.283, 0.9095], ["O", 0.5808, 0.7381, 0.2371], ["O", 0.8842, 0.7938, 0.4584], ["O", 0.0547, 0.0002, 0.809], ["O", 0.3967, 0.306, 0.5011], ["Mg", 0.5028, 0.4364, 0.5026], ["Mg", 0.4773, 0.2552, 0.35], ["Al", 0.0772, 0.6714, 0.8553], ["O", 0.3054, 0.6989, 0.2925], ["Mg", 0.3907, 0.6605, 0.6736], ["O", 0.1415, 0.5302, 0.1333], ["O", 0.8652, 0.9353, 0.9971], ["Mg", 0.259, 0.5039, 0.7726], ["Mg", 0.5849, 0.1353, 0.1558], ["O", 0.956, 0.0425, 0.2547], ["O", 0.3351, 0.1833, 0.27], ["Mg", 0.7216, 0.2864, 0.8738], ["O", 0.14, 0.5235, 0.8918], ["Mg", 0.7355, 0.6366, 0.2063], ["O", 0.8612, 0.3573, 0.7943], ["Mg", 0.647, 0.8305, 0.1089], ["Mg", 0.1719, 0.3787, 0.0431], ["Mg", 0.0065, 0.9446, 0.1253], ["Mg", 0.2637, 0.6319, 0.4494], ["Mg", 0.0866, 0.5858, 0.6026], ["O", 0.5615, 0.2612, 0.8041], ["O", 0.5515, 0.1014, 0.3344], ["Mg", 0.4989, 0.4348, 0.7984], ["Mg", 0.2963, 0.5237, 0.2378], ["O", 0.0824, 0.1975, 0.4032], ["O", 0.8475, 0.3031, 0.5242], ["Mg", 0.9863, 0.7361, 0.331], ["Mg", 0.6643, 0.8558, 0.7622], ["O", 0.2813, 0.2366, 0.9748], ["O", 0.1144, 0.2698, 0.1628], ["O", 0.2547, 0.5608, 0.6134], ["Mg", 0.1316, 0.6989, 0.1064], ["Mg", 0.3064, 0.0114, 0.0694], ["Mg", 0.5854, 0.6577, 0.9242], ["O", 0.4556, 0.8183, 0.7375], ["Al", 0.2367, 0.8401, 0.2731], ["Mg", 0.4434, 0.2289, 0.6486], ["Mg", 0.431, 0.1852, 0.8952], ["O", 0.6136, 0.4762, 0.9284], ["Mg", 0.3605, 0.7642, 0.8995], ["O", 0.7364, 0.5515, 0.3585], ["O", 0.3813, 0.7384, 0.5153], ["Mg", 0.4971, 0.9541, 0.9551], ["O", 0.6884, 0.9965, 0.1305], ["O", 0.9603, 0.4127, 0.3038], ["Mg", 0.3736, 0.2542, 0.1208], ["O", 0.6256, 0.3545, 0.4069], ["O", 0.353, 0.9133, 0.201], ["Mg", 0.3012, 0.8912, 0.5157], ["O", 0.7416, 0.0422, 0.4367], ["Mg", 0.718, 0.2154, 0.4614], ["Al", 0.0949, 0.0328, 0.6653], ["O", 0.5124, 0.7936, 0.0031], ["Mg", 0.154, 0.8982, 0.9077], ["Mg", 0.6513, 0.0992, 0.7292], ["O", 0.8075, 0.5731, 0.6148], ["O", 0.8424, 0.8523, 0.709], ["O", 0.8125, 0.115, 0.8275], ["Mg", 0.0618, 0.0268, 0.3944], ["O", 0.2112, 0.7432, 0.8206], ["O", 0.049, 0.7722, 0.9758], ["O", 0.2184, 0.9503, 0.6419], ["O", 0.3184, 0.3548, 0.7299], ["Mg", 0.2598, 0.392, 0.5569], ["Mg", 0.7753, 0.6669, 0.4743], ["O", 0.9953, 0.9845, 0.556], ["O", 0.7251, 0.6913, 0.04], ["O", 0.1398, 0.0081, 0.0481], ["O", 0.4581, 0.0982, 0.0434], ["O", 0.0857, 0.1874, 0.6784], ["Mg", 0.8869, 0.7428, 0.0191], ["Mg", 0.7631, 0.3219, 0.1337], ["O", 0.9129, 0.6066, 0.8969], ["O", 0.216, 0.9424, 0.3839], ["Mg", 0.645, 0.6086, 0.6493], ["Mg", 0.3451, 0.9583, 0.7497], ["Mg", 0.874, 0.4222, 0.6396], ["Mg", 0.8969, 0.9592, 0.829], ["O", 0.8781, 0.419, 0.048], ["O", 0.3972, 0.5813, 0.8532], ["Mg", 0.3881, 0.0298, 0.3279], ["Mg", 0.9748, 0.4332, 0.9025], ["Mg", 0.1205, 0.1693, 0.0266], ["O", 0.2945, 0.7112, 0.056], ["O", 0.0521, 0.4241, 0.5708], ["Mg", 0.2173, 0.2337, 0.7992], ["O", 0.4523, 0.9627, 0.4813], ["Mg", 0.8079, 0.9321, 0.5451], ["O", 0.7988, 0.238, 0.2781], ["Mg", 0.8475, 0.6765, 0.7509], ["Mg", 0.5196, 0.8365, 0.5776], ["O", 0.6429, 0.9518, 0.6203], ["Mg", 0.9856, 0.8154, 0.6005], ["Mg", 0.7872, 0.0585, 0.2734], ["O", 0.9107, 0.6656, 0.1877], ["O", 0.53, 0.2979, 0.1814], ["Mg", 0.2034, 0.2734, 0.3144], ["O", 0.3559, 0.44, 0.0924], ["O", 0.5928, 0.1666, 0.5763], ["Mg", 0.0127, 0.2579, 0.5401], ["O", 0.0172, 0.6874, 0.7095], ["Mg", 0.4238, 0.7611, 0.1538], ["Mg", 0.7713, 0.5334, 0.9804], ["Mg", 0.2913, 0.5623, 0.9911], ["O", 0.5102, 0.5159, 0.6484], ["O", 0.0944, 0.8185, 0.222], ["Al", 0.6129, 0.4684, 0.3051], ["O", 0.6412, 0.9858, 0.8771], ["O", 0.2312, 0.4427, 0.3781], ["O", 0.6784, 0.6911, 0.7905], ["O", 0.0879, 0.6469, 0.4425], ["O", 0.3297, 0.9348, 0.9172], ["Mg", 0.973, 0.5025, 0.1642]]}, "structure_after_r2scan": {"lattice_angstrom": [[11.538, 0.182, -0.002], [0.182, 11.451, -0.107], [-0.002, -0.107, 11.558]], "sites_fractional": [["Mg", 0.5041, 0.6965, 0.3911], ["Mg", 0.5326, 0.4269, 0.0782], ["Mg", 0.9575, 0.2093, 0.791], ["O", 0.4775, 0.5287, 0.3611], ["O", 0.6175, 0.7149, 0.5216], ["Al", 0.7415, 0.0356, 0.0015], ["Mg", 0.0685, 0.4876, 0.4059], ["Al", 0.584, 0.0446, 0.4827], ["Mg", 0.82, 0.3895, 0.3776], ["O", 0.3679, 0.1195, 0.7566], ["O", 0.7347, 0.1897, 0.0168], ["Mg", 0.9789, 0.2305, 0.2608], ["O", 0.6628, 0.4724, 0.1717], ["O", 0.068, 0.2789, 0.9024], ["O", 0.5774, 0.7337, 0.2409], ["O", 0.8776, 0.7966, 0.4554], ["O", 0.0476, 0.0041, 0.8072], ["O", 0.3947, 0.3068, 0.4983], ["Mg", 0.4991, 0.4355, 0.5077], ["Mg", 0.4762, 0.2587, 0.3463], ["Al", 0.0769, 0.6676, 0.8573], ["O", 0.3038, 0.7005, 0.2955], ["Mg", 0.3933, 0.6626, 0.6755], ["O", 0.1401, 0.5303, 0.1323], ["O", 0.8678, 0.9395, 0.9947], ["Mg", 0.265, 0.5049, 0.7717], ["Mg", 0.5685, 0.1188, 0.1653], ["O", 0.9559, 0.043, 0.255], ["O", 0.334, 0.1876, 0.2659], ["Mg", 0.7304, 0.273, 0.8656], ["O", 0.1439, 0.5169, 0.8923], ["Mg", 0.7384, 0.6279, 0.2044], ["O", 0.8608, 0.3656, 0.7952], ["Mg", 0.6408, 0.8257, 0.1165], ["Mg", 0.1735, 0.3787, 0.0385], ["Mg", 0.0071, 0.9468, 0.1228], ["Mg", 0.2675, 0.6316, 0.4504], ["Mg", 0.0952, 0.5881, 0.6066], ["O", 0.5617, 0.2615, 0.8101], ["O", 0.5429, 0.0977, 0.3366], ["Mg", 0.5104, 0.4362, 0.8037], ["Mg", 0.2891, 0.5271, 0.2347], ["O", 0.0847, 0.1983, 0.3975], ["O", 0.8522, 0.3068, 0.5249], ["Mg", 0.984, 0.7419, 0.3306], ["Mg", 0.6689, 0.8544, 0.7586], ["O", 0.2813, 0.2391, 0.972], ["O", 0.1124, 0.2719, 0.1562], ["O", 0.2624, 0.5608, 0.6121], ["Mg", 0.1298, 0.6991, 0.1079], ["Mg", 0.3066, 0.0053, 0.0679], ["Mg", 0.5873, 0.6581, 0.9271], ["O", 0.4626, 0.8199, 0.7436], ["Al", 0.2354, 0.8429, 0.2739], ["Mg", 0.4348, 0.2303, 0.6481], ["Mg", 0.4329, 0.1851, 0.8958], ["O", 0.6154, 0.4787, 0.9348], ["Mg", 0.3564, 0.7586, 0.9057], ["O", 0.7412, 0.5505, 0.3606], ["O", 0.3806, 0.7412, 0.5197], ["Mg", 0.4957, 0.9457, 0.9396], ["O", 0.6875, 0.9913, 0.1406], ["O", 0.9656, 0.4145, 0.3064], ["Mg", 0.3724, 0.254, 0.1181], ["O", 0.6248, 0.3542, 0.4089], ["O", 0.3505, 0.9134, 0.203], ["Mg", 0.2992, 0.8943, 0.5149], ["O", 0.7392, 0.0512, 0.4401], ["Mg", 0.7161, 0.2226, 0.4816], ["Al", 0.0909, 0.0294, 0.664], ["O", 0.5092, 0.7924, 0.0076], ["Mg", 0.1483, 0.8973, 0.9041], ["Mg", 0.6478, 0.1006, 0.7265], ["O", 0.8122, 0.5784, 0.6139], ["O", 0.8414, 0.8525, 0.7061], ["O", 0.81, 0.125, 0.786], ["Mg", 0.0598, 0.0287, 0.3933], ["O", 0.2123, 0.7324, 0.8222], ["O", 0.049, 0.7717, 0.9775], ["O", 0.2165, 0.9449, 0.646], ["O", 0.3116, 0.3502, 0.7233], ["Mg", 0.2555, 0.3915, 0.5546], ["Mg", 0.7739, 0.6699, 0.4745], ["O", 0.9958, 0.9807, 0.5528], ["O", 0.7269, 0.689, 0.042], ["O", 0.1393, 0.008, 0.0466], ["O", 0.4573, 0.0876, 0.0379], ["O", 0.0875, 0.185, 0.6718], ["Mg", 0.8872, 0.7406, 0.021], ["Mg", 0.7606, 0.3197, 0.1286], ["O", 0.9189, 0.6072, 0.895], ["O", 0.2163, 0.9487, 0.384], ["Mg", 0.6485, 0.6089, 0.6512], ["Mg", 0.3426, 0.9558, 0.7508], ["Mg", 0.8783, 0.427, 0.6403], ["Mg", 0.8875, 0.9689, 0.8225], ["O", 0.877, 0.423, 0.0488], ["O", 0.4002, 0.5782, 0.8557], ["Mg", 0.3786, 0.0336, 0.3325], ["Mg", 0.9772, 0.4312, 0.903], ["Mg", 0.1192, 0.1692, 0.0203], ["O", 0.2941, 0.7072, 0.0608], ["O", 0.0599, 0.4265, 0.57], ["Mg", 0.2156, 0.2332, 0.796], ["O", 0.4485, 0.9675, 0.4858], ["Mg", 0.8078, 0.9382, 0.5462], ["O", 0.8045, 0.2427, 0.2728], ["Mg", 0.8517, 0.6795, 0.7505], ["Mg", 0.5181, 0.8411, 0.5811], ["O", 0.6408, 0.9538, 0.6192], ["Mg", 0.9847, 0.8089, 0.5931], ["Mg", 0.7892, 0.0673, 0.2789], ["O", 0.912, 0.6671, 0.1895], ["O", 0.5303, 0.2862, 0.1722], ["Mg", 0.1992, 0.2789, 0.3086], ["O", 0.3572, 0.4386, 0.0937], ["O", 0.5865, 0.1711, 0.5793], ["Mg", 0.0182, 0.2607, 0.5356], ["O", 0.0193, 0.6889, 0.7119], ["Mg", 0.4223, 0.758, 0.1573], ["Mg", 0.7757, 0.5329, 0.9644], ["Mg", 0.2929, 0.5587, 0.9908], ["O", 0.5171, 0.5143, 0.6541], ["O", 0.0938, 0.8215, 0.2243], ["Al", 0.6147, 0.4745, 0.3158], ["O", 0.6495, 0.9828, 0.8815], ["O", 0.2297, 0.4482, 0.3751], ["O", 0.6834, 0.689, 0.7954], ["O", 0.0878, 0.6568, 0.4507], ["O", 0.3238, 0.9292, 0.9147], ["Mg", 0.9742, 0.5, 0.1658]]}, "run_times": ["r²SCAN and HSE06 on the channel's crystal in our DFT code (4 atoms): 11 s on 16 vCPUs (Intel Xeon).", "melt, quench and vibrations of the glass with PET-MAD, 6 runs (131 atoms): 1,140 to 2,102 s each on 4 vCPUs (AMD EPYC, Intel Xeon).", "r²SCAN relaxation of the glass in our DFT code, 6 runs (131 atoms): 103 to 447 s each on 16 vCPUs (AMD EPYC, Intel Xeon).", "levels of the glass in our DFT code, once with HSE06 and twice with dielectric-dependent PBE0, 6 runs (131 atoms): 285 to 595 s each on 16 vCPUs (AMD EPYC).", "melt and quench of the insulator on the channel with PET-MAD, 10 runs (308 atoms): 976 to 2,231 s each on 16 vCPUs (AMD EPYC, Intel Xeon).", "r²SCAN relaxation of the stack in our DFT code, 10 runs (398 atoms): 254 to 1,037 s each on 16 vCPUs (AMD EPYC, Intel Xeon)."]}